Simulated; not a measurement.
{"formula": "PtIr2Te6", "space_group": "C2/m", "property": "optical response and colour of a metal", "method": {"name": "r²SCAN+rVV10", "program": "dft", "known_error": "In our tests on 21 metals, its reflectance near 633 nm missed the measured one by 4 percentage points in the median, but by 19 to 28 in copper, TiN and AuAl₂, and in an earlier test by 38 in VN."}, "notes": ["The spectrum is that of independent particles, without local fields or spin–orbit coupling. The free electrons' damping isn't calculated, but taken as 0.1 eV. The transitions between bands are smeared by 0.1 eV, and their lifetimes, which would smooth peaks and dips, are left out.", "A reflectance is a flat surface's at normal incidence, and the colour is that of its mirror reflection in daylight. They and ε are means over polarisations. The film is free-standing and has that mean ε, and the sunlight is AM1.5G. The sphere is far smaller than the wavelength, and a value for a range is a mean over photon energy.", "The lowest plasmon is taken as the first energy at which ε₁ rises through zero with an ε₂ under 2, or under 5 if that zero is sharp. The strongest peak of energy loss can lie far higher. Over 8 eV ε₁ often grazes zero, so the plasmon can be many eV wide, and another zero could have counted. Its energy hasn't been tested against measurement."], "structure": {"cell": {"a": 20.03, "b": 4.039, "c": 5.471, "beta": 91.25}, "sites": [["Pt", "2a", 0, 0, 0], ["Ir", "4i", 0.34, 0, 0.5035], ["Te", "4i", 0.1223, 0, 0.2143], ["Te", "4i", 0.2204, 0, 0.7363], ["Te", "4i", 0.4544, 0, 0.2841]], "relaxed_in": "r²SCAN+rVV10", "starting_structure": "a calculated one from the Open Quantum Materials Database"}, "values": {"unscreened_plasma_energy_of_free_electrons_eV": 2.91, "least_unscreened_plasma_energy_over_polarisations_eV": 2.12, "polarisation_of_plasmon_and_onset": "in the direction in which the crystal conducts best", "lowest_plasmon_eV": 19.13, "interband_onset_eV": null, "reflectance_percent": {"450 nm": 54, "550 nm": 49, "633 nm": 47, "650 nm": 47}, "permittivity_at_633_nm": {"ε1": 11, "ε2": 19}, "interband_ε2": {"0.5 eV": 30, "0.75 eV": 24, "1 eV": 18, "1.25 eV": 16, "1.5 eV": 16, "2 eV": 19, "3 eV": 17, "5 eV": 8.1}, "colour_CIELAB": {"L*": 76, "a*": -1, "b*": -4, "C*": 4}, "sunlight_absorbed_by_an_opaque_piece_percent": 50, "daylight_through_a_10_nm_film_percent": 21, "width_of_hyperbolic_range_eV": 0.0, "absorption_of_a_small_sphere_in_water_um2_per_um3": {"400 to 700 nm": 11, "700 to 1350 nm": 4.6}, "mean_interband_ε2_from_800_to_2500_nm": 20}, "ground_state": {"method": "r²SCAN+rVV10", "program": "dft", "energy_above_hull_meV_per_atom": 66, "magnetic_order": "none"}, "notes_on_the_results": {"notes": ["The free electrons' plasma energy is 2.91 eV (3.5 at 43° from c, 2.9 along b and 2.1 at 44° from a). The plasmon is given for light polarised in the direction in which the crystal conducts best. That polarisation's ε₁ first rises through zero at 1.14 eV, but with an ε₂ of 22 that is too damped to count as a plasmon. The lowest zero that is sharp, or has little loss, is the plasmon at 19.13 eV.", "Up to 8 eV, the mean ε₂ of the transitions between bands has a local peak of 23 at 2.5 eV. For light polarised in the direction in which the crystal conducts best, the ε₂ of the transitions between bands is already over 1 at 0.3 eV, the lowest energy that is looked at, so no onset is given. A clear window, in which it stays under 1 just above the plasmon, is looked for only where the plasmon lies under 5 eV.", "At 633 nm, depending on the polarisation, the reflectance runs from 45 to 49%, a contrast of 4 points.", "The absorption of a small sphere of it in water has no strong, clear peak between 0.5 and 5 eV, but rises to 59 μm² per μm³ by 5 eV. The sphere's plasmon needs ε₁ near −3.5 and a small ε₂.", "From 4.54 eV to 6.02 eV, ε₁ is negative for one polarisation and positive for another, and that is the widest of several such stretches. But to count as hyperbolic it has to be larger in size than ε₂ in both, and no such range is 0.05 eV wide. Within that stretch it comes nearest at 5.74 eV, where ε is −1.9 + 8.2i at 46° from a and 1.7 + 7.7i along b."]}, "run_times": {"this_property": ["r²SCAN+rVV10 single point with independent-particle optics (9 atoms, 336 k-points, 168-point k-mesh for the optics, 152 bands, k·p interpolation between the k-points): 43 s on 16 vCPUs (AMD EPYC)."]}}